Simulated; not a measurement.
{"formula": "Bi2W3O10(TeO3)2", "space_group": "C2/c", "property": "electronic permittivity and Born charges", "method": {"name": "HSE06 perturbation theory, with the ions held, on the structure from r²SCAN", "program": "dft", "known_error": "In our tests of HSE06 on 19 crystals without moments, the electronic permittivity was typically 2% from the measured one, and at worst 35% too low."}, "notes": ["The indices and the reflectance, at normal incidence, hold well below the gap and above the vibrations, and the polarisability is by Clausius and Mossotti's relation. A single permittivity is a mean over directions, and the single index and the reflectance follow from the mean electronic permittivity. The principal indices are listed lowest first, and the birefringence is their spread.", "Tensors have x along a and y in the plane of a and b, and a Born tensor is that of the atom at its site's listed position, with a row for each direction of the field. An element's sites are numbered in the structure's order.", "The structure's stability wasn't tested in HSE06.", "The values leave out spin–orbit coupling.", "The remaining notes are on the crystal's structure and ground state.", "With spin–orbit coupling a gap in r²SCAN is usually too narrow, so it needn't be nearer the real one than the gap without."], "caution": "The crystal's structure or ground state is in some doubt; see the notes after the results.", "values": {"electronic_permittivity": 4.92, "refractive_index": 2.22, "principal_refractive_indices": [2.168, 2.219, 2.265], "birefringence": 0.097, "reflectance_below_the_gap": 0.143, "electronic_polarisability_Å3_per_formula_unit": 43.3, "electronic_permittivity_tensor": [[5.12, 0, -0.05], [0, 4.92, 0], [-0.05, 0, 4.7]], "born_charges_e": [{"site": "Bi", "mean": 5.26, "tensor": [[5.5, -0.25, -0.06], [0.17, 4.97, -0.39], [0.22, -0.01, 5.32]]}, {"site": "W1", "mean": 7.49, "tensor": [[8.07, 0, 1.65], [0, 7.19, 0], [-0.25, 0, 7.2]]}, {"site": "W2", "mean": 7.34, "tensor": [[7.2, -0.88, -0.04], [0.54, 7.7, -0.81], [0.67, -0.4, 7.11]]}, {"site": "Te", "mean": 4.41, "tensor": [[5.16, -1.57, -0.71], [0.04, 4.54, 0.21], [-0.82, 0.53, 3.55]]}, {"site": "O1", "mean": -2.88, "tensor": [[-2.91, 1.34, -1.31], [1.19, -2.95, 1.56], [-1.35, 1.86, -2.79]]}, {"site": "O2", "mean": -2.5, "tensor": [[-1.4, 0.86, -0.79], [0.63, -3.14, 2.07], [-0.42, 1.82, -2.95]]}, {"site": "O3", "mean": -2.71, "tensor": [[-4.64, -1.3, 0.68], [-0.86, -2.19, 0.87], [0.29, 0.48, -1.3]]}, {"site": "O4", "mean": -2.4, "tensor": [[-2.13, 0.49, 1.05], [0.15, -2.01, 1.31], [0.64, 0.65, -3.07]]}, {"site": "O5", "mean": -2.73, "tensor": [[-2.24, -1.17, 1.5], [-1.1, -2.21, 0.91], [1.62, 1.12, -3.73]]}, {"site": "O6", "mean": -2.39, "tensor": [[-2.0, -1.38, -0.9], [-1.84, -3.42, -1.69], [-0.88, -1.27, -1.74]]}, {"site": "O7", "mean": -2.22, "tensor": [[-3.56, -0.12, -0.51], [-0.58, -1.83, -0.56], [0.45, -0.41, -1.27]]}, {"site": "O8", "mean": -2.93, "tensor": [[-3.01, -1.7, 0.26], [-1.5, -3.05, -1.04], [-0.3, -0.95, -2.73]]}]}, "structure": {"cell": {"a": 21.457, "b": 5.57, "c": 12.953, "beta": 124.2}, "sites": [["Bi", "8f", 0.2227, 0.1726, 0.3443], ["W", "4e", 0, 0.3605, 0.25], ["W", "8f", 0.1276, 0.145, 0.9646], ["Te", "8f", 0.0936, 0.303, 0.6555], ["O", "8f", 0.0436, 0.343, 0.8763], ["O", "8f", 0.0476, 0.1548, 0.3753], ["O", "8f", 0.0848, 0.4173, 0.2391], ["O", "8f", 0.1202, 0.111, 0.794], ["O", "8f", 0.1256, 0.0644, 0.0971], ["O", "8f", 0.1964, 0.3722, 0.0295], ["O", "8f", 0.1925, 0.3943, 0.7183], ["O", "8f", 0.1953, 0.1145, 0.4909]], "relaxed_in": "r²SCAN", "starting_structure": "a calculated one from the Materials Project"}, "ground_state": {"method": "r²SCAN", "program": "dft", "energy_above_hull_meV_per_atom": 0, "magnetic_order": "none"}, "notes_on_the_results": {"notes": ["The remaining notes are on the crystal's structure and ground state.", "The ground state's band edges weren't searched for again with spin–orbit coupling, so its gap with that may be too wide.", "Without spin–orbit coupling, a wide gap in r²SCAN of an oxide of Bi is typically within about 10% of the measured edge of absorption."]}, "run_times": {"this_property": ["HSE06 single point (46 atoms, 9 k-points): 47 s on 16 vCPUs (AMD EPYC).", "HSE06 DFPT permittivity and Born charges with their ground state (46 atoms, 9 k-points, further k-points of its own for the field's response): 2.5 min on 32 vCPUs (AMD EPYC).", "Together these used 94 vCPU-minutes."]}}